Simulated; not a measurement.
{"formula": "RbCdAlF6", "space_group": "Imma", "property": "relaxed structure and formation energy", "method": {"name": "r²SCAN", "program": "dft", "known_error": "On oxides and halides in our tests, it missed measured formation enthalpies by 0.07 eV per atom and volumes by 1% on average. Its competing phases and elements may have used any of our builds. Put on one zero, their energies agreed within 0.13 meV per atom in nine of ten, but about one magnetic run in fifty ended in another state."}, "notes": ["A learned potential took the relaxation's first steps, and DFT finished it. No distortion of lower symmetry was looked for, except any that an order of spins or orbitals brings, so the crystal may be unstable against one.", "The hull is built from a list of measured and predicted phases of these elements, in the same method. Most of those were relaxed by a learned potential and then loosely by DFT, which in a few left the potential's cell as it was.", "A label such as F1 counts that element's sites, in the structure's order.", "The formation energy is relative to bcc Rb, hcp Cd, fcc Al and F₂ molecules.", "The gap of a halide in r²SCAN is typically 25 to 35% too narrow, by our tests."], "structure": {"cell": {"a": 7.183, "b": 7.478, "c": 9.969}, "sites": [["Rb", "4e", 0, 0.25, 0.5988], ["Cd", "4a", 0, 0, 0], ["Al", "4c", 0.25, 0.25, 0.25], ["F", "4e", 0, 0.25, 0.237], ["F", "4e", 0, 0.25, 0.89], ["F", "16j", 0.2422, 0.0807, 0.3777]], "relaxed_in": "r²SCAN", "before_relaxation": {"source": "a calculated one from the Alexandria database", "space_group": "Imma", "cell": {"a": 7.303, "b": 7.617, "c": 10.205}, "sites": [["Rb", "4e", 0, 0.25, 0.6023], ["Cd", "4a", 0, 0, 0], ["Al", "4c", 0.25, 0.25, 0.25], ["F", "4e", 0, 0.25, 0.2442], ["F", "4e", 0, 0.25, 0.8907], ["F", "16j", 0.2465, 0.0815, 0.3765]]}}, "values": {"formation_energy_eV_per_atom": -3.263, "energy_above_hull_meV_per_atom": 8, "cohesive_energy_eV_per_atom": 4.45, "band_gap_eV": 5.36, "gap_is_direct": true, "least_direct_gap_eV": 5.36, "density_g_per_cm3": 4.2, "volume_Å3_per_atom": 14.87, "magnetic_order": "none", "dimensions_of_bonding": 3, "is_polar": false, "nearest_neighbours_Å": {"Al–F": 1.8, "Cd–F": 2.17, "Rb–F": 2.9}, "neighbours": {"Rb": "9 F (1 at 2.90, 4 at 3.03 and 4 at 3.08 Å) [3 more F at 3.59 to 3.61 Å]", "Cd": "6 F (2 at 2.17 and 4 at 2.30 Å) [CdF₆ octahedron, angles 73 to 107°]", "Al": "6 F at 1.80 Å [AlF₆ octahedron]", "F1": "2 Al at 1.80 Å (172° apart)", "F2": "2 Cd at 2.17 Å (119° apart) and 1 Rb at 2.90 Å", "F3": "1 Al at 1.80 Å, 1 Cd at 2.30 Å (Al–F–Cd 122°) and 2 Rb at 3.03 and 3.08 Å"}, "shortest_distances_of_other_pairs_Å": {"Al–Al": 3.59, "Cd–Al": 3.6, "Cd–Cd": 3.74, "Rb–Al": 3.91}, "lowest_mixture_of_other_formulas": [{"formula": "RbAlF4", "space_group": "Pmmn", "share_of_atoms": 0.667, "formation_energy_eV_per_atom": -3.654, "structure_is_from": "the Materials Project"}, {"formula": "CdF2", "space_group": "Fm-3m", "share_of_atoms": 0.333, "formation_energy_eV_per_atom": -2.495, "structure_is_from": "the Materials Project"}], "energy_above_that_mixture_meV_per_atom": 4}, "notes_on_the_results": {"notes": ["Through its 6 F, Cd shares corners with 2 Cd (Cd–F–Cd 119°) and 4 Al. Through its 6 F, Al shares corners with 4 Cd and 2 Al (Al–F–Al 172°). That count leaves out Rb.", "The crystal lies 8 meV per atom above another structure of this formula, one built by analogy with a form of RbCuAlF₆, in space group Pnma. That structure has a formation energy of −3.272 eV per atom and 14.6 Å³ per atom, and is listed with 36 atoms in its primitive cell. On its own mesh of k-points, that structure's gap is 5.5 eV in r²SCAN.", "No moments survive from a start with parallel spins.", "The band gap is direct, at Γ."]}, "run_times": {"relaxation_and_ground_state": ["The learned potential PET-MAD, first guess at the structure, which DFT may not use (18 atoms): 13 s on 4 vCPUs (AMD EPYC).", "r²SCAN single point, 2 runs (18 atoms): 12 s (45 k-points, spin-polarised) and 14 s (144 k-points) on 4 vCPUs (AMD EPYC).", "r²SCAN relaxation (18 atoms, 45 k-points, 6 steps): 8 s on 16 vCPUs (AMD EPYC).", "r²SCAN single point with band energies (18 atoms, 45 k-points, bands at 54 k-points): 6 s on 16 vCPUs (AMD EPYC).", "r²SCAN single point with band energies (18 atoms, 45 k-points, bands at 4 k-points): 6 s on 4 vCPUs (AMD EPYC).", "Together these used 6.7 vCPU-minutes."]}}